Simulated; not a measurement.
{"series": "Ru(CH3C(O)CHC(CH2)O)(acac)(CO)2* → Ru(acac)(CO)2* + CH3C(O)CHC(CH2)O* (acac is acetylacetonate, C5H7O2), on the clean faces of conductors", "what_changes": "the face", "about": "These values are gathered from the members' own records, and the series may have further members that aren't given here. A pair of members is compared in the methods that have both. The methods disagree on it if two put it in opposite orders, each by more than any stated margin, and it's otherwise too close to tell if one is within that margin. Signs are counted likewise. A percentage is null where the mean size is within the margin. Agreement between methods doesn't show that they're right.", "quantities": [{"quantity": "the reaction's energy, in eV", "methods_and_checks": ["Plane-wave PAW DFT. rev-vdW-DF2 made the structures and vibrations, from starts that learned potentials proposed, and r²SCAN+rVV10, optB88-vdW and RPBE are single points on those structures. optB88-vdW is close kin to rev-vdW-DF2, so their agreement shows little, and RPBE has no dispersion, so it binds large fragments too weakly. A star marks what is adsorbed. Each fragment is alone in its cell on a clean face, where a film that grows is crowded and rough. Energies are electronic, with no zero-point energy unless they say so. Against 9 binding energies of H, O and small molecules on Ru, Rh and Ir, derived from measurements, the mean absolute error was 0.33 eV (29% of the mean size) in rev-vdW-DF2, 0.49 (43%) in r²SCAN+rVV10, 0.33 (29%) in optB88-vdW and 0.29 (25%) in RPBE. In rev-vdW-DF2, all of them were too strong. RPBE's error is mostly that of NH₃ and two alkanes, which it binds too weakly or not at all. In rev-vdW-DF2, 7 differences between them of over 0.2 eV (0.61 on average) were 25% off, and 100% had the right sign. So rev-vdW-DF2 missed our pass mark (0.2 eV and 25%, with differences under 50% off and 85% right in sign). Trends between faces are barely tested. No measured case had a halogen, a precursor or a large ligand, or was on Mo or a compound. In all 26 whole reactions that were checked against tabulated enthalpies (of metal halides, carbonyls and RuO₄), all four methods put the way from the gaseous precursor to the film too far uphill, by a mean 1.6 to 1.9 eV a molecule (47% to 57% of the mean size). Their spread doesn't show this error, and how it's shared among the steps is unknown."], "members": [{"member": "Ru(0001)", "note": "Ru(acac)(CO)2* has a ligand that touches its Ru only by another atom than the usual C, which is 2.64 Å away.", "rev-vdW-DF2": -0.63, "r²SCAN+rVV10": -0.58, "optB88-vdW": -0.45, "RPBE": -0.52}, {"member": "Ru(10-11)", "rev-vdW-DF2": -0.96, "r²SCAN+rVV10": -0.94, "optB88-vdW": -0.89, "RPBE": -0.71}, {"member": "Ru(10-15)", "rev-vdW-DF2": -0.95, "r²SCAN+rVV10": -0.91, "optB88-vdW": -1.05, "RPBE": -1.52}, {"member": "RuAl(110)", "rev-vdW-DF2": -0.6, "r²SCAN+rVV10": -0.4, "optB88-vdW": -0.58, "RPBE": -1.09}], "agreement": {"margin": 0.05, "all methods but RPBE": {"on_each_member's_sign": {"agree": 4, "disagree": 0}, "on_each_pair's_order": {"agree": 4, "disagree": 1, "too_close_to_tell": 1}}, "all methods": {"on_each_member's_sign": {"agree": 4, "disagree": 0}, "on_each_pair's_order": {"agree": 3, "disagree": 2, "too_close_to_tell": 1}}, "r²SCAN+rVV10 against rev-vdW-DF2": {"on_each_member's_sign": {"agree": 4, "disagree": 0}, "on_each_pair's_order": {"agree": 4, "disagree": 0, "too_close_to_tell": 2}, "mean_difference": 0.0775, "mean_absolute_difference_as_percent_of_the_mean_size": 9.9, "mean_absolute_difference_in_changes_between_members_as_percent_of_their_mean_size": 39.3}, "optB88-vdW against rev-vdW-DF2": {"on_each_member's_sign": {"agree": 4, "disagree": 0}, "on_each_pair's_order": {"agree": 4, "disagree": 0, "too_close_to_tell": 2}, "mean_difference": 0.0425, "mean_absolute_difference_as_percent_of_the_mean_size": 11.8, "mean_absolute_difference_in_changes_between_members_as_percent_of_their_mean_size": 63.6}, "RPBE against rev-vdW-DF2": {"on_each_member's_sign": {"agree": 4, "disagree": 0}, "on_each_pair's_order": {"agree": 3, "disagree": 1, "too_close_to_tell": 2}, "mean_difference": -0.175, "mean_absolute_difference_as_percent_of_the_mean_size": 45.2, "mean_absolute_difference_in_changes_between_members_as_percent_of_their_mean_size": 218.6}}}, {"quantity": "the barrier, as the rise from the reactants to the highest of them, the top and the products, in eV", "methods_and_checks": ["Plane-wave PAW DFT. rev-vdW-DF2 made the structures and vibrations, from starts that learned potentials proposed, and r²SCAN+rVV10, optB88-vdW and RPBE are single points on those structures. optB88-vdW is close kin to rev-vdW-DF2, so their agreement shows little, and RPBE has no dispersion, so it binds large fragments too weakly. A star marks what is adsorbed. Each fragment is alone in its cell on a clean face, where a film that grows is crowded and rough. Energies are electronic, with no zero-point energy unless they say so. Against 15 barriers of small molecules on Ru, Rh, Ir and NiAl, derived from measurements (three are those of functionals that match molecular beams, one of them RPBE), the mean absolute error was 0.41 eV (46% of the mean size) in rev-vdW-DF2, 0.50 (55%) in r²SCAN+rVV10, 0.35 (39%) in optB88-vdW and 0.16 (18%) in RPBE. On average rev-vdW-DF2 put the 7 from the gas 0.56 eV (77%) too low, the 5 splittings on the surface 0.29 eV (31%) too low and the 3 recombinations 0.28 eV (22%) too high. In rev-vdW-DF2, 29 differences between them of over 0.2 eV (0.87 on average) were 58% off, and 86% had the right sign. So rev-vdW-DF2 missed our pass mark (0.2 eV and 25%, with differences under 50% off and 85% right in sign). RPBE met it. Trends between faces are barely tested. No measured case had a halogen, a precursor or a large ligand, or was on Mo or a silicide. In all 26 whole reactions that were checked against tabulated enthalpies (of metal halides, carbonyls and RuO₄), all four methods put the way from the gaseous precursor to the film too far uphill, by a mean 1.6 to 1.9 eV a molecule (47% to 57% of the mean size). Their spread doesn't show this error, and how it's shared among the steps is unknown."], "members": [{"member": "Ru(0001)", "note": "On the lowest proposed path DFT found no saddle, and its start relaxed straight to the products. Ru(acac)(CO)2* has a ligand that touches its Ru only by another atom than the usual C, which is 2.64 Å away. ", "rev-vdW-DF2": 0.51, "r²SCAN+rVV10": 0.58, "optB88-vdW": 0.52, "RPBE": 0.57}, {"member": "Ru(10-11)", "rev-vdW-DF2": 0.51, "r²SCAN+rVV10": 0.49, "optB88-vdW": 0.54, "RPBE": 1.13}, {"member": "Ru(10-15)", "rev-vdW-DF2": 0.58, "r²SCAN+rVV10": 0.54, "optB88-vdW": 0.42, "RPBE": 0.34}, {"member": "RuAl(110)", "rev-vdW-DF2": 0.62, "r²SCAN+rVV10": 0.71, "optB88-vdW": 0.51, "RPBE": 0.0}], "agreement": {"margin": 0.05, "all methods but RPBE": {"on_each_member's_sign": {"agree": 4, "disagree": 0}, "on_each_pair's_order": {"agree": 0, "disagree": 2, "too_close_to_tell": 4}}, "all methods": {"on_each_member's_sign": {"agree": 3, "disagree": 0, "too_close_to_tell": 1}, "on_each_pair's_order": {"agree": 0, "disagree": 6}}, "r²SCAN+rVV10 against rev-vdW-DF2": {"on_each_member's_sign": {"agree": 4, "disagree": 0}, "on_each_pair's_order": {"agree": 2, "disagree": 0, "too_close_to_tell": 4}, "mean_difference": 0.025, "mean_absolute_difference_as_percent_of_the_mean_size": 9.9, "mean_absolute_difference_in_changes_between_members_as_percent_of_their_mean_size": 120.0}, "optB88-vdW against rev-vdW-DF2": {"on_each_member's_sign": {"agree": 4, "disagree": 0}, "on_each_pair's_order": {"agree": 0, "disagree": 2, "too_close_to_tell": 4}, "mean_difference": -0.0575, "mean_absolute_difference_as_percent_of_the_mean_size": 14.0, "mean_absolute_difference_in_changes_between_members_as_percent_of_their_mean_size": 172.5}, "RPBE against rev-vdW-DF2": {"on_each_member's_sign": {"agree": 3, "disagree": 0, "too_close_to_tell": 1}, "on_each_pair's_order": {"agree": 0, "disagree": 4, "too_close_to_tell": 2}, "mean_difference": -0.045, "mean_absolute_difference_as_percent_of_the_mean_size": 69.4, "mean_absolute_difference_in_changes_between_members_as_percent_of_their_mean_size": 1005.0}}}]}